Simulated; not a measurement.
{"formula": "Ba2Sr(AsO4)2", "space_group": "R-3m", "property": "Seebeck coefficient against doping and temperature", "of": {"carriers": "holes"}, "method": {"name": "Boltzmann equation at a constant relaxation time, on r²SCAN's bands with spin–orbit coupling", "program": "The DFT code and BoltzTraP2 26.3.1", "known_error": "In our only tests with gaps over 1 eV in r²SCAN, on three oxides and TiCoSb, whose gaps reach 2.2 eV, it fell short of all 14 measured coefficients, typically by a third."}, "notes": ["BoltzTraP2 interpolated the bands from 74 k-points that symmetry leaves distinct, and misses further points near the edges by about 1 meV.", "Each mass is that of one parabolic band with as many holes and the same conductivity or Seebeck coefficient.", "The values without an axis are for grains of all orientations side by side.", "While one sign of carrier conducts, the coefficient depends on how the relaxation time changes with energy, and not on its length. The second set of values has scattering in proportion to the density of states, which in doped crystals missed measurements by more, nearly always falling short, and sometimes had the wrong sign.", "Doping only moves the Fermi level in the static crystal's bands, which is crude at 10²¹ per cm³. Phonon drag and polarons are left out, and whether the crystal can be so doped or so heated isn't calculated.", "The remaining notes are on the crystal's structure and ground state.", "The gap in r²SCAN is typically 20 to 30% too narrow, by our tests."], "caution": "Some of these results are doubtful; see the notes after them.", "values": {"net_doping_per_cm3": [1e+18, 1e+19, 1e+20, 1e+21], "seebeck_coefficient_microvolt_per_K": {"300 K": [709, 511, 316, 140], "600 K": [793, 595, 397, 204], "900 K": [840, 642, 443, 247]}, "seebeck_coefficient_with_scattering_by_density_of_states_microvolt_per_K": {"300 K": [624, 427, 236, 81], "600 K": [730, 531, 334, 146], "900 K": [790, 592, 394, 200]}, "seebeck_coefficient_by_axis_microvolt_per_K": {"a": {"300 K": [718, 520, 325, 149], "600 K": [806, 608, 410, 216], "900 K": [860, 662, 464, 268]}, "c": {"300 K": [703, 505, 310, 134], "600 K": [784, 586, 388, 193], "900 K": [823, 624, 426, 228]}}, "conductivity_over_relaxation_time_1e18_per_ohm_m_s": {"300 K": [0.0075, 0.075, 0.74, 6.7], "600 K": [0.0051, 0.051, 0.5, 4.6], "900 K": [0.0034, 0.034, 0.33, 3.1]}, "conductivity_over_relaxation_time_by_axis_1e18_per_ohm_m_s": {"a": {"300 K": [0.0045, 0.045, 0.44, 4.2], "600 K": [0.0033, 0.033, 0.33, 3.0], "900 K": [0.0023, 0.023, 0.23, 2.2]}, "c": {"300 K": [0.014, 0.14, 1.3, 12], "600 K": [0.0087, 0.087, 0.86, 7.7], "900 K": [0.0054, 0.054, 0.53, 4.9]}}, "fermi_level_below_the_valence_band_top_eV": {"300 K": [-0.14, -0.08, -0.02, 0.06], "600 K": [-0.36, -0.24, -0.12, 0.01], "900 K": [-0.61, -0.43, -0.25, -0.06]}, "conductivity_mass_in_electron_masses": {"300 K": [3.8, 3.8, 3.8, 4.2], "600 K": [5.5, 5.5, 5.6, 6.1], "900 K": [8.4, 8.4, 8.5, 9.1]}, "seebeck_mass_in_electron_masses": {"300 K": [5.3, 5.3, 5.4, 5.5], "600 K": [5.1, 5.1, 5.1, 4.9], "900 K": [4.9, 4.9, 4.9, 4.8]}, "highest_power_factor_over_relaxation_time_1e10_W_per_m_K2_s": {"300 K": 13, "600 K": 19, "900 K": 19}, "doping_at_that_power_factor_per_cm3": {"300 K": 8e+20, "600 K": 1e+21, "900 K": 1e+21}, "seebeck_coefficient_at_that_power_factor_microvolt_per_K": {"300 K": 153, "600 K": 204, "900 K": 247}, "gap_of_these_bands_eV": 5.14}, "structure": {"cell": {"a": 5.726, "c": 21.01}, "sites": [["Ba", "6c", 0, 0, 0.2045], ["Sr", "3a", 0, 0, 0], ["As", "6c", 0, 0, 0.4037], ["O", "6c", 0, 0, 0.324], ["O", "18h", 0.1615, 0.8385, 0.5695]], "relaxed_in": "r²SCAN", "starting_structure": "a calculated one, made by putting other elements into a structure from the Materials Project or the Crystallography Open Database and relaxing it with the learned potential PET-OMat"}, "ground_state": {"method": "r²SCAN", "program": "dft", "energy_above_hull_meV_per_atom": 9, "magnetic_order": "none"}, "notes_on_the_results": {"notes": ["The bands have a gap of 5.14 eV, against a gap of 5.15 eV without spin–orbit coupling.", "Within 0.3 eV of their top, the valence bands have maxima at the zone-boundary point k = (0, 0, 1.5) (one valley), at the zone-boundary point k = (0, 0, 1.5) (one valley, 0.03 eV lower) and at the zone-boundary point k = (0, 0, 1.5) (one valley, 0.21 eV lower). Here k is in the reciprocal axes of the conventional cell. Valleys with a barrier of under 15 meV between them count as one.", "The highest power factor is sought among the dopings of 10¹⁷ to 10²¹ per cm³ that give the coefficient the carriers' own sign, and leave the Fermi level within 0.5 eV of the gap. At 600 and 900 K it is still rising at one of those limits."]}, "run_times": {"this_property": ["r²SCAN+SOC single point with band energies, 3 runs (13 atoms, 4×4×4 k-mesh): from 10 s (bands at 22 k-points) to 20 s (bands at 64 k-points) on 16 vCPUs (AMD EPYC), summing to 45 s.", "BoltzTraP2, band interpolation and Boltzmann transport (13 atoms, 14 bands, 74 irreducible k-points): 5 s on 4 vCPUs (Intel Xeon).", "BoltzTraP2, band interpolation and search for valleys (13 atoms, 14 bands, 74 irreducible k-points): 2 s on 4 vCPUs (Intel Xeon).", "Together these used 12 vCPU-minutes."]}}